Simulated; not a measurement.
{"series": "Wet etching of Si(CH₃)₂(OH)–OSiH₃, with 3 further water molecules", "what_changes": "the etchant", "about": "These values are gathered from the members' own records, and the series may have further members that aren't given here. A pair of members is compared in the methods that have both. The methods disagree on it if two put it in opposite orders, each by more than any stated margin, and it's otherwise too close to tell if one is within that margin. Signs are counted likewise. A percentage is null where the mean size is within the margin. Agreement between methods doesn't show that they're right.", "quantities": [{"quantity": "the free-energy barrier at 25 °C, in kJ/mol, as the largest rise from the separate reactants, their complex or an intermediate", "methods_and_checks": ["Each cluster is a free molecule, whose name gives the bond that breaks after a dash, or as atoms 1 and 2 of its SMILES, and one step's rate isn't a film's etch rate. The functionals' values are def2-TZVPD single points by PySCF 2.15.1, in SMD water unless another continuum is named, on B3LYP-D4's structures, which a learned potential proposed, and with B3LYP-D4's vibrations. Any CCSD(T) is Psi4 1.11's DLPNO, with MP2's correction to the basis limit and ωB97M-V's solvation. The separate reactants are the cluster alone, and the etchant with its waters, each at 1 mol/L but for water, which is pure. Every method's barrier is along the path whose top is the lowest found by ωB97M-V, though it may start from a minimum beside that path, and every method's highest free energy is on that same path, which needn't be the lowest by the other methods. These calculations missed their check against measurements. ωB97M-V's barriers are 13 kJ/mol (17%) off on average for molecules in water, and order 49 of 53 clearly different pairs rightly, but its differences are about as far off as the measured ones are large. Against films' etch rates it's 27 kJ/mol (30%) off for Si, Ge and their compounds, and 44 (54%) too low for metals' oxides. It orders only 24 of 35 clear pairs of films rightly, and wrongly makes nitride faster than silica in dilute HF, and Ge slower than Si in H₂O₂.", {"for": ["OH⁻", "H₃O⁺ (hydrolysis)", "water, helped by H₃PO₄", "water, helped by NH₃", "OH⁻ with N(CH₃)₄⁺"], "about": "Water's own path also runs in such a bath, so a barrier above water's doesn't mean that this etchant slows the step."}, {"for": ["H₃O⁺ (hydrolysis)"], "about": "H₃O⁺ has to stay beside the bond, and one of its own few waters attacks, so its barrier is probably higher than in a bath. "}, {"for": ["two HF", "HF with H₃O⁺", "F⁻ with NH₄⁺", "HF₂⁻ with NH₄⁺", "HF with HCl", "HF with H₃PO₄", "H₃PO₄ with H₃O⁺", "OH⁻ with N(CH₃)₄⁺"], "about": "The etchant's parts start together, and the cost of bringing them together from a dilute bath is left out."}], "members": [{"member": "water", "note": "Associative.", "ωB97M-V": 129.3, "PBE0-D3(BJ)": 124.5, "r²SCAN-D4": 114.7, "LC-ωPBE-D3(BJ)": 130.0, "ωB97M-V in C-PCM": 137.2}, {"member": "OH⁻", "note": "Associative.", "ωB97M-V": 61.2, "PBE0-D3(BJ)": 69.5, "r²SCAN-D4": 62.7, "LC-ωPBE-D3(BJ)": 67.0, "CCSD(T)": 67.8, "ωB97M-V in C-PCM": 61.5}, {"member": "H₃O⁺ (hydrolysis)", "note": "Associative.", "PBE0-D3(BJ)": 103.3, "r²SCAN-D4": 100.5, "LC-ωPBE-D3(BJ)": 105.2, "ωB97M-V in C-PCM": 99.6}, {"member": "HF", "note": "Associative.", "ωB97M-V": 82.6, "PBE0-D3(BJ)": 84.2, "r²SCAN-D4": 73.8, "LC-ωPBE-D3(BJ)": 85.0, "CCSD(T)": 93.3, "ωB97M-V in C-PCM": 95.1}, {"member": "F⁻", "note": "Associative.", "ωB97M-V": 77.4, "PBE0-D3(BJ)": 82.1, "r²SCAN-D4": 73.0, "LC-ωPBE-D3(BJ)": 88.5, "CCSD(T)": 81.6, "ωB97M-V in C-PCM": 73.6}, {"member": "HF₂⁻", "note": "Associative.", "ωB97M-V": 79.8, "PBE0-D3(BJ)": 81.3, "r²SCAN-D4": 73.8, "LC-ωPBE-D3(BJ)": 86.5, "ωB97M-V in C-PCM": 73.0}, {"member": "two HF", "note": "Associative. Its zero leaves out the coming together of HF and HF from a dilute bath, whose free energy is +4 kJ/mol by ωB97M-V at 1 mol/L, from three waters round each.", "ωB97M-V": 73.6, "PBE0-D3(BJ)": 80.1, "r²SCAN-D4": 71.7, "LC-ωPBE-D3(BJ)": 78.5, "ωB97M-V in C-PCM": 80.5}, {"member": "H₂F₃⁻", "note": "Associative.", "ωB97M-V": 73.5, "PBE0-D3(BJ)": 78.0, "r²SCAN-D4": 69.0, "LC-ωPBE-D3(BJ)": 79.6, "ωB97M-V in C-PCM": 78.8}, {"member": "HF with H₃O⁺", "note": "Direct. Its zero leaves out the coming together of HF and H₃O⁺ from a dilute bath, whose free energy is +21 kJ/mol by ωB97M-V at 1 mol/L, from three waters round each.", "ωB97M-V": 81.5, "PBE0-D3(BJ)": 87.9, "r²SCAN-D4": 85.6, "LC-ωPBE-D3(BJ)": 84.9, "ωB97M-V in C-PCM": 80.8}, {"member": "F⁻ with NH₄⁺", "note": "Associative. Its zero leaves out the coming together of F⁻ and NH₄⁺ from a dilute bath, whose free energy is −6 kJ/mol by ωB97M-V at 1 mol/L, from three waters round each.", "ωB97M-V": 85.3, "PBE0-D3(BJ)": 85.1, "r²SCAN-D4": 82.2, "LC-ωPBE-D3(BJ)": 94.3, "ωB97M-V in C-PCM": 76.7}, {"member": "HF₂⁻ with NH₄⁺", "note": "Associative. Its zero leaves out the coming together of HF₂⁻ and NH₄⁺ from a dilute bath, whose free energy is +11 kJ/mol by ωB97M-V at 1 mol/L, from three waters round each.", "ωB97M-V": 73.0, "PBE0-D3(BJ)": 75.2, "r²SCAN-D4": 69.8, "LC-ωPBE-D3(BJ)": 75.4, "ωB97M-V in C-PCM": 76.1}, {"member": "HF with HCl", "note": "Associative. Its zero leaves out the coming together of Cl⁻, H₃O⁺ and HF from a dilute bath, whose free energy is +45 kJ/mol by ωB97M-V at 1 mol/L, from three waters round each.", "ωB97M-V": 59.1, "PBE0-D3(BJ)": 70.8, "r²SCAN-D4": 65.8, "LC-ωPBE-D3(BJ)": 65.0, "ωB97M-V in C-PCM": 65.2}, {"member": "HF with H₃PO₄", "note": "Associative. Its zero leaves out the coming together of HF and H₃PO₄ from a dilute bath, whose free energy is +3 kJ/mol by ωB97M-V at 1 mol/L, from three waters round each.", "ωB97M-V": 74.2, "PBE0-D3(BJ)": 71.5, "r²SCAN-D4": 62.8, "LC-ωPBE-D3(BJ)": 74.8, "ωB97M-V in C-PCM": 83.0}, {"member": "H₃PO₄", "note": "Direct.", "ωB97M-V": 97.7, "PBE0-D3(BJ)": 93.4, "r²SCAN-D4": 89.7, "LC-ωPBE-D3(BJ)": 95.4, "ωB97M-V in C-PCM": 100.4}, {"member": "H₂PO₄⁻", "note": "Associative.", "ωB97M-V": 98.8, "PBE0-D3(BJ)": 97.6, "r²SCAN-D4": 90.6, "LC-ωPBE-D3(BJ)": 98.2}, {"member": "H₃PO₄ with H₃O⁺", "note": "Direct. Its zero leaves out the coming together of H₃PO₄ and H₃O⁺ from a dilute bath, whose free energy is +10 kJ/mol by ωB97M-V at 1 mol/L, from three waters round each.", "ωB97M-V": 93.7, "PBE0-D3(BJ)": 89.1, "r²SCAN-D4": 89.1, "LC-ωPBE-D3(BJ)": 93.5, "ωB97M-V in C-PCM": 98.9}, {"member": "water, helped by H₃PO₄", "note": "Associative.", "ωB97M-V": 99.7, "PBE0-D3(BJ)": 98.8, "r²SCAN-D4": 94.6, "LC-ωPBE-D3(BJ)": 98.3, "ωB97M-V in C-PCM": 107.0}, {"member": "water, helped by NH₃", "note": "Associative.", "ωB97M-V": 83.8, "PBE0-D3(BJ)": 80.7, "r²SCAN-D4": 75.8, "LC-ωPBE-D3(BJ)": 84.2, "ωB97M-V in C-PCM": 85.8}, {"member": "OH⁻ with N(CH₃)₄⁺", "note": "Associative. Its zero leaves out the coming together of C₄H₁₂N⁺ and OH⁻ from a dilute bath, whose free energy is +6 kJ/mol by ωB97M-V at 1 mol/L, from three waters round each.", "ωB97M-V": 62.1, "PBE0-D3(BJ)": 69.7, "r²SCAN-D4": 64.4, "LC-ωPBE-D3(BJ)": 68.0, "ωB97M-V in C-PCM": 58.3}, {"member": "HO₂⁻, keeping its O–O bond", "note": "Associative.", "ωB97M-V": 66.7, "PBE0-D3(BJ)": 72.8, "r²SCAN-D4": 64.0, "LC-ωPBE-D3(BJ)": 76.5, "ωB97M-V in C-PCM": 62.7}]}, {"quantity": "the path's highest free energy above the separate reactants at 25 °C, in kJ/mol", "methods_and_checks": ["Each cluster is a free molecule, whose name gives the bond that breaks after a dash, or as atoms 1 and 2 of its SMILES, and one step's rate isn't a film's etch rate. The functionals' values are def2-TZVPD single points by PySCF 2.15.1, in SMD water unless another continuum is named, on B3LYP-D4's structures, which a learned potential proposed, and with B3LYP-D4's vibrations. Any CCSD(T) is Psi4 1.11's DLPNO, with MP2's correction to the basis limit and ωB97M-V's solvation. The separate reactants are the cluster alone, and the etchant with its waters, each at 1 mol/L but for water, which is pure. Every method's barrier is along the path whose top is the lowest found by ωB97M-V, though it may start from a minimum beside that path, and every method's highest free energy is on that same path, which needn't be the lowest by the other methods. These calculations missed their check against measurements. ωB97M-V's barriers are 13 kJ/mol (17%) off on average for molecules in water, and order 49 of 53 clearly different pairs rightly, but its differences are about as far off as the measured ones are large. Against films' etch rates it's 27 kJ/mol (30%) off for Si, Ge and their compounds, and 44 (54%) too low for metals' oxides. It orders only 24 of 35 clear pairs of films rightly, and wrongly makes nitride faster than silica in dilute HF, and Ge slower than Si in H₂O₂.", {"for": ["OH⁻", "H₃O⁺ (hydrolysis)", "water, helped by H₃PO₄", "water, helped by NH₃", "OH⁻ with N(CH₃)₄⁺"], "about": "Water's own path also runs in such a bath, so a barrier above water's doesn't mean that this etchant slows the step."}, {"for": ["H₃O⁺ (hydrolysis)"], "about": "H₃O⁺ has to stay beside the bond, and one of its own few waters attacks, so its barrier is probably higher than in a bath. "}, {"for": ["two HF", "HF with H₃O⁺", "F⁻ with NH₄⁺", "HF₂⁻ with NH₄⁺", "HF with HCl", "HF with H₃PO₄", "H₃PO₄ with H₃O⁺", "OH⁻ with N(CH₃)₄⁺"], "about": "The etchant's parts start together, and the cost of bringing them together from a dilute bath is left out."}], "members": [{"member": "water", "ωB97M-V": 129.3, "PBE0-D3(BJ)": 124.5, "r²SCAN-D4": 114.7, "LC-ωPBE-D3(BJ)": 130.0, "ωB97M-V in C-PCM": 137.2}, {"member": "OH⁻", "ωB97M-V": 58.1, "PBE0-D3(BJ)": 64.5, "r²SCAN-D4": 55.5, "LC-ωPBE-D3(BJ)": 67.0, "CCSD(T)": 62.6, "ωB97M-V in C-PCM": 57.2}, {"member": "H₃O⁺ (hydrolysis)", "PBE0-D3(BJ)": 103.3, "r²SCAN-D4": 100.5, "LC-ωPBE-D3(BJ)": 105.2, "ωB97M-V in C-PCM": 99.6}, {"member": "HF", "ωB97M-V": 82.6, "PBE0-D3(BJ)": 84.2, "r²SCAN-D4": 73.8, "LC-ωPBE-D3(BJ)": 85.0, "CCSD(T)": 93.3, "ωB97M-V in C-PCM": 95.1}, {"member": "F⁻", "ωB97M-V": 77.4, "PBE0-D3(BJ)": 82.1, "r²SCAN-D4": 73.0, "LC-ωPBE-D3(BJ)": 88.5, "CCSD(T)": 81.6, "ωB97M-V in C-PCM": 73.6}, {"member": "HF₂⁻", "ωB97M-V": 79.8, "PBE0-D3(BJ)": 81.3, "r²SCAN-D4": 73.8, "LC-ωPBE-D3(BJ)": 86.5, "ωB97M-V in C-PCM": 73.0}, {"member": "two HF", "ωB97M-V": 73.6, "PBE0-D3(BJ)": 80.1, "r²SCAN-D4": 71.7, "LC-ωPBE-D3(BJ)": 78.5, "ωB97M-V in C-PCM": 80.5}, {"member": "H₂F₃⁻", "ωB97M-V": 73.5, "PBE0-D3(BJ)": 78.0, "r²SCAN-D4": 69.0, "LC-ωPBE-D3(BJ)": 79.6, "ωB97M-V in C-PCM": 78.8}, {"member": "HF with H₃O⁺", "ωB97M-V": 81.5, "PBE0-D3(BJ)": 87.9, "r²SCAN-D4": 85.6, "LC-ωPBE-D3(BJ)": 84.9, "ωB97M-V in C-PCM": 80.8}, {"member": "F⁻ with NH₄⁺", "ωB97M-V": 85.3, "PBE0-D3(BJ)": 85.1, "r²SCAN-D4": 82.2, "LC-ωPBE-D3(BJ)": 94.3, "ωB97M-V in C-PCM": 76.7}, {"member": "HF₂⁻ with NH₄⁺", "ωB97M-V": 73.0, "PBE0-D3(BJ)": 75.2, "r²SCAN-D4": 69.8, "LC-ωPBE-D3(BJ)": 75.4, "ωB97M-V in C-PCM": 76.1}, {"member": "HF with HCl", "ωB97M-V": 59.1, "PBE0-D3(BJ)": 70.8, "r²SCAN-D4": 65.8, "LC-ωPBE-D3(BJ)": 65.0, "ωB97M-V in C-PCM": 65.2}, {"member": "HF with H₃PO₄", "ωB97M-V": 74.2, "PBE0-D3(BJ)": 71.5, "r²SCAN-D4": 62.8, "LC-ωPBE-D3(BJ)": 74.8, "ωB97M-V in C-PCM": 83.0}, {"member": "H₃PO₄", "ωB97M-V": 97.7, "PBE0-D3(BJ)": 93.4, "r²SCAN-D4": 89.7, "LC-ωPBE-D3(BJ)": 95.4, "ωB97M-V in C-PCM": 100.4}, {"member": "H₂PO₄⁻", "ωB97M-V": 98.8, "PBE0-D3(BJ)": 97.6, "r²SCAN-D4": 90.6, "LC-ωPBE-D3(BJ)": 98.2}, {"member": "H₃PO₄ with H₃O⁺", "ωB97M-V": 93.7, "PBE0-D3(BJ)": 89.1, "r²SCAN-D4": 89.1, "LC-ωPBE-D3(BJ)": 93.5, "ωB97M-V in C-PCM": 98.9}, {"member": "water, helped by H₃PO₄", "ωB97M-V": 99.7, "PBE0-D3(BJ)": 98.8, "r²SCAN-D4": 94.6, "LC-ωPBE-D3(BJ)": 98.3, "ωB97M-V in C-PCM": 107.0}, {"member": "water, helped by NH₃", "ωB97M-V": 83.8, "PBE0-D3(BJ)": 80.7, "r²SCAN-D4": 75.8, "LC-ωPBE-D3(BJ)": 84.2, "ωB97M-V in C-PCM": 85.8}, {"member": "OH⁻ with N(CH₃)₄⁺", "ωB97M-V": 51.9, "PBE0-D3(BJ)": 58.4, "r²SCAN-D4": 52.9, "LC-ωPBE-D3(BJ)": 59.8, "ωB97M-V in C-PCM": 45.1}, {"member": "HO₂⁻, keeping its O–O bond", "ωB97M-V": 66.7, "PBE0-D3(BJ)": 72.8, "r²SCAN-D4": 64.0, "LC-ωPBE-D3(BJ)": 76.5, "ωB97M-V in C-PCM": 62.7}]}, {"quantity": "the free energy of the whole reaction with the neutral reagent, between separate molecules with no explicit water at 25 °C, in kJ/mol", "methods_and_checks": ["Each cluster is a free molecule, whose name gives the bond that breaks after a dash, or as atoms 1 and 2 of its SMILES, and one step's rate isn't a film's etch rate. The functionals' values are def2-TZVPD single points by PySCF 2.15.1, in SMD water unless another continuum is named, on B3LYP-D4's structures, which a learned potential proposed, and with B3LYP-D4's vibrations. Any CCSD(T) is Psi4 1.11's DLPNO, with MP2's correction to the basis limit and ωB97M-V's solvation. The separate reactants are the cluster alone, and the etchant with its waters, each at 1 mol/L but for water, which is pure.", "Against eight measured equilibria, ωB97M-V's net reactions are 28 kJ/mol (109%) too favourable for the four in which HF replaces a borate's OH, and 6 (47%) off on average for the rest.", {"for": ["HF"], "about": "Against the NBS tables (Wagman et al., J. Phys. Chem. Ref. Data 11, Suppl. 2, 1982), ωB97M-V in SMD hydrates a lone HF 14 kJ/mol (43%) too weakly, and a water 4 kJ/mol (16%) too strongly, which by itself makes the side with HF too high."}], "members": [{"member": "water", "ωB97M-V": 6.8, "PBE0-D3(BJ)": 7.6, "r²SCAN-D4": 6.5, "LC-ωPBE-D3(BJ)": 8.9, "CCSD(T)": 8.8, "ωB97M-V in C-PCM": 7.4}, {"member": "HF", "ωB97M-V": -35.9, "PBE0-D3(BJ)": -33.6, "r²SCAN-D4": -38.2, "LC-ωPBE-D3(BJ)": -32.8, "CCSD(T)": -33.4, "ωB97M-V in C-PCM": -32.7}, {"member": "H₃PO₄", "ωB97M-V": 4.8, "PBE0-D3(BJ)": 3.6, "r²SCAN-D4": 5.1, "LC-ωPBE-D3(BJ)": 3.9, "CCSD(T)": 5.8, "ωB97M-V in C-PCM": 4.5}], "agreement": {"margin": 4.0, "all methods": {"on_each_member's_sign": {"agree": 2, "disagree": 0, "too_close_to_tell": 1}, "on_each_pair's_order": {"agree": 2, "disagree": 0, "too_close_to_tell": 1}}, "PBE0-D3(BJ) against ωB97M-V": {"on_each_member's_sign": {"agree": 2, "disagree": 0, "too_close_to_tell": 1}, "on_each_pair's_order": {"agree": 2, "disagree": 0, "too_close_to_tell": 1}, "mean_difference": 0.633, "mean_absolute_difference_as_percent_of_the_mean_size": 9.1, "mean_absolute_difference_in_changes_between_members_as_percent_of_their_mean_size": 8.2}, "r²SCAN-D4 against ωB97M-V": {"on_each_member's_sign": {"agree": 3, "disagree": 0}, "on_each_pair's_order": {"agree": 2, "disagree": 0, "too_close_to_tell": 1}, "mean_difference": -0.767, "mean_absolute_difference_as_percent_of_the_mean_size": 6.1, "mean_absolute_difference_in_changes_between_members_as_percent_of_their_mean_size": 6.1}, "LC-ωPBE-D3(BJ) against ωB97M-V": {"on_each_member's_sign": {"agree": 2, "disagree": 0, "too_close_to_tell": 1}, "on_each_pair's_order": {"agree": 2, "disagree": 0, "too_close_to_tell": 1}, "mean_difference": 1.43, "mean_absolute_difference_as_percent_of_the_mean_size": 12.8, "mean_absolute_difference_in_changes_between_members_as_percent_of_their_mean_size": 9.4}, "CCSD(T) against ωB97M-V": {"on_each_member's_sign": {"agree": 3, "disagree": 0}, "on_each_pair's_order": {"agree": 2, "disagree": 0, "too_close_to_tell": 1}, "mean_difference": 1.83, "mean_absolute_difference_as_percent_of_the_mean_size": 11.6, "mean_absolute_difference_in_changes_between_members_as_percent_of_their_mean_size": 3.5}, "ωB97M-V in C-PCM against ωB97M-V": {"on_each_member's_sign": {"agree": 3, "disagree": 0}, "on_each_pair's_order": {"agree": 2, "disagree": 0, "too_close_to_tell": 1}, "mean_difference": 1.17, "mean_absolute_difference_as_percent_of_the_mean_size": 8.6, "mean_absolute_difference_in_changes_between_members_as_percent_of_their_mean_size": 8.2}}}]}